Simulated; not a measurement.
{"material": "amorphous La₇₂Al₂₈ oxide", "nominal_atomic_percent": {"Al": 11.2, "La": 28.8, "O": 60.0}, "how_its_cells_were_made": "The learned potential PET-MAD-S 1.6 cooled 6 melts of about 100 atoms (starting temperature 3600 to 4100 K) at 79 to 91 K/ps, with its pressure corrected to DFT's, to 45% of their starting temperature, and then to 300 K in a few ps. VASP, in r²SCAN+rVV10 without spin, then relaxed each glass's atoms and volume at 0 K. Springs kept the hot anions from pairing. So fast a quench leaves more disorder than a real glass has, and the composition may really crystallise or unmix.", "cells": 6, "density": {"method": "The volume that VASP's r²SCAN+rVV10 gave after the learned potential's quench.", "known_error": "It was 4% from the measured density (root mean square) in 45 oxide glasses and dense films.", "g_per_cm3": 5.59}, "thermal_conductivity": {"method": "Calculated by the harmonic theory of Allen and Feldman, in r²SCAN+rVV10 without spin, by our plane-wave PAW DFT code. That relaxed each cell's atoms again at its volume, to 0.003 eV/Å, and found its force constants by perturbation theory, at 500 eV and Γ. They were interpolated to 4×4×4 wavevectors, with the long-ranged forces of the Born charges. A mode's diffusivity sums its couplings to the others by the heat flux, and we gave that sum's delta function a Gaussian's standard deviation of 0.89 to 0.93 meV, which is four spacings of the lower half of the modes. The modes have Bose–Einstein statistics, and the structure is frozen at every temperature. Anharmonicity, the long free paths of sound waves, any electrons' heat and a film's interfaces are left out.", "known_error": "It usually reads low, and it failed its check on films. For about 55 bulk oxide glasses at room temperature, it gave a median 0.8 of the measured value, and 0.65 to 1.1 for eight in ten. About a quarter of those were measured as diffusivities, which we multiplied by our own heat capacities. For 19 oxide and nitride films the median was 0.8 too, but that range was 0.5 to 1.6, and it predicted the changes between one laboratory's films no better than assuming none. In–Zn and In–Ga–Zn oxides read 0.45 to 0.75, and no oxide of Hf or Zr could be checked. Other temperatures are nearly unchecked, and the cold values can be much lower still, as Si₃N₄'s was at 100 K.", "numerical_tests": "In tests on three to fourteen oxide cells each, other k-points, a higher cutoff or HSE06 moved the value at 300 K by under 2%. Twice the atoms moved Al₂O₃'s by 2%, and SiO₂'s by −1 ± 8%. VASP's force constants, with our own sum, agreed within 3% in two cells.", "cautions": ["Some of these results are doubtful; see the notes after them."], "at_300_k_w_per_m_k": 0.73, "its_standard_error_over_the_cells": 0.007, "by_cell_at_300_k_w_per_m_k": {"1": 0.739, "2": 0.72, "3": 0.737, "4": 0.749, "5": 0.732, "6": 0.702}, "thermal_diffusivity_at_300_k_mm2_per_s": 0.345, "by_temperature_w_per_m_k": {"100 K": 0.413, "150 K": 0.547, "200 K": 0.634, "250 K": 0.692, "300 K": 0.73, "400 K": 0.775, "500 K": 0.8, "600 K": 0.814}, "notes_on_the_results": {"cautions": ["In cells 2 and 5, some interpolated modes away from Γ are imaginary, and are left out."]}}, "minimum_thermal_conductivity": {"method": "Cahill and Pohl's formula, for comparison, with the speeds of sound from Voigt's averages of VASP's r²SCAN+rVV10 elastic constants. For those a learned potential proposed how the ions follow a strain.", "known_error": "For about 75 oxides and nitrides, the value at 300 K was a median 1.0 times the measured one, and 0.7 to 1.6 for eight in ten. Such cells' Young's moduli average about a fifth under the measured ones, so the speeds are probably a tenth low.", "longitudinal_and_transverse_speeds_km_per_s": [4.67, 2.31], "at_300_k_w_per_m_k": 0.76, "at_high_temperature_w_per_m_k": 0.83}, "thermodynamics": {"method": "Our harmonic sums over the same r²SCAN+rVV10 modes of our DFT code, at constant volume.", "known_error": "They weren't checked against measurements. They leave out anharmonicity, expansion, the glass transition and the configurational entropy.", "heat_capacity_j_per_g_k": {"100 K": 0.183, "150 K": 0.259, "200 K": 0.313, "250 K": 0.351, "300 K": 0.378, "400 K": 0.412, "500 K": 0.432, "600 K": 0.443}, "vibrational_entropy_at_300_k_j_per_k_and_mole_of_atoms": 23.6, "zero_point_energy_mev_per_atom": 59.5}, "vibrations": {"method": "Our sums over the same harmonic r²SCAN+rVV10 modes and Allen–Feldman diffusivities of our DFT code, with the cells pooled. A participation ratio is 1 where all atoms share a mode's energy equally.", "known_error": "They weren't checked against measurements. In four cells of various glasses, VASP's wavenumbers agreed within about 5 cm⁻¹ (root mean square). So small a cell describes the lowest band poorly, and overstates a localised mode's participation ratio.", "columns": ["per cent of the modes", "their mean diffusivity in mm²/s", "per cent of the conductivity at 300 K", "their mean participation ratio at Γ", "per cent of the infrared intensity at Γ, by the Born charges of every cell"], "by_wavenumber_per_cm": {"0 to 50": [3.1, 0.754, 8.6, 0.19, 0.4], "50 to 100": [10.5, 0.473, 17.8, 0.24, 1.7], "100 to 150": [11.7, 0.388, 16.0, 0.31, 4.8], "150 to 200": [10.4, 0.324, 11.5, 0.4, 12.3], "200 to 250": [9.6, 0.278, 8.7, 0.42, 14.2], "250 to 300": [9.2, 0.307, 8.9, 0.37, 13.2], "300 to 350": [8.9, 0.322, 8.5, 0.36, 10.9], "350 to 400": [7.1, 0.338, 6.7, 0.37, 8.5], "400 to 450": [5.4, 0.325, 4.6, 0.38, 5.5], "450 to 500": [4.8, 0.334, 3.8, 0.36, 3.0], "500 to 550": [4.2, 0.261, 2.4, 0.26, 2.3], "550 to 600": [1.9, 0.109, 0.4, 0.14, 1.3], "600 to 650": [1.6, 0.067, 0.2, 0.1, 1.8], "650 to 700": [2.8, 0.085, 0.4, 0.09, 4.4], "700 to 750": [3.3, 0.137, 0.6, 0.12, 6.0], "750 to 800": [2.9, 0.154, 0.6, 0.11, 5.1], "800 to 850": [1.7, 0.114, 0.2, 0.06, 3.0], "850 to 900": [0.9, 0.061, 0.1, 0.04, 1.6], "900 to 950": [0.1, 0.015, 0.0, 0.02, 0.2]}}, "dielectric_response": {"method": "Perturbation theory in r²SCAN+rVV10 by our DFT code, on a shifted 2×2×2 mesh, with the ions' part from the harmonic modes at Γ. One soft mode can dominate that part in a cell, so these are medians over every cell.", "known_error": "These weren't themselves checked against measurements. In 356 oxide cells both constants were a median 2% above those of a method in VASP, whose static constant erred by about 25% against measured oxides. That one was 1.6 to 1.8 times too high for five of nine films with much La or Zr, and only 0.4 to 0.6 of the four highest measured constants, those of Nb₂O₅, SrTa₂O₆, LaLuO₃ and a bismuth borate.", "electronic_dielectric_constant": 3.91, "static_dielectric_constant": 22.8, "mean_born_charges_e": {"Al": 2.64, "La": 4.0, "O": -2.42}}, "run_times": ["r²SCAN+rVV10 relaxation, perturbation theory with a field and Allen–Feldman sums in our DFT code, 6 runs (100 atoms): 629 to 682 s each on 16 vCPUs (AMD EPYC)."]}